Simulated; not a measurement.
{"series": "Ions by the loss of H from MH3(NCO), in the gas", "what_changes": "the central atom, M", "about": "These values are gathered from the members' own records, and the series may have further members that aren't given here. A pair of members is compared in the methods that have both. The methods disagree on it if two put it in opposite orders, each by more than any stated margin, and it's otherwise too close to tell if one is within that margin. Signs are counted likewise. A percentage is null where the mean size is within the margin. Agreement between methods doesn't show that they're right.", "quantities": [{"quantity": "the threshold at 0 K of dissociative attachment, with the electron on what is lost, in eV", "methods_and_checks": ["A threshold is the least energy that an electron has to bring for the parts at rest, with no barrier or resonance calculated, and a negative one means that the step gives out energy. Single points in PySCF, in a triple-zeta basis with diffuse functions (quadruple zeta for CCSD(T)), on ωB97X-D3(BJ) structures, with a shared spin–orbit shift and, unless the value is vertical, zero-point energy. A member may never have been made. Each ion has the lowest form that any start reached. Other isomers weren't searched for, and may lie lower. Thresholds of attachment aren't checked against measurements."], "members": [{"member": "e⁻ + SiH3(NCO) → SiH2(NCO) + H⁻", "ωB97M-V": 3.17, "PBE0-D3(BJ)": 3.11, "r²SCAN-D4": 3.02, "B2GP-PLYP-D3(BJ)": 3.32, "CCSD(T)": 3.2}, {"member": "e⁻ + GeH3(NCO) → GeH2(NCO) + H⁻", "ωB97M-V": 2.73, "PBE0-D3(BJ)": 2.8, "r²SCAN-D4": 2.71, "B2GP-PLYP-D3(BJ)": 2.96, "CCSD(T)": 2.85}, {"member": "e⁻ + SnH3(NCO) → SnH2(NCO) + H⁻", "ωB97M-V": 2.39, "PBE0-D3(BJ)": 2.44, "r²SCAN-D4": 2.34, "B2GP-PLYP-D3(BJ)": 2.57, "CCSD(T)": 2.46}], "agreement": {"margin": 0.05, "all methods": {"on_each_member's_sign": {"agree": 3, "disagree": 0}, "on_each_pair's_order": {"agree": 3, "disagree": 0}}, "PBE0-D3(BJ) against ωB97M-V": {"on_each_member's_sign": {"agree": 3, "disagree": 0}, "on_each_pair's_order": {"agree": 3, "disagree": 0}, "mean_difference": 0.02, "mean_absolute_difference_as_percent_of_the_mean_size": 2.2, "mean_absolute_difference_in_changes_between_members_as_percent_of_their_mean_size": 16.7}, "r²SCAN-D4 against ωB97M-V": {"on_each_member's_sign": {"agree": 3, "disagree": 0}, "on_each_pair's_order": {"agree": 3, "disagree": 0}, "mean_difference": -0.0733, "mean_absolute_difference_as_percent_of_the_mean_size": 2.7, "mean_absolute_difference_in_changes_between_members_as_percent_of_their_mean_size": 16.7}, "B2GP-PLYP-D3(BJ) against ωB97M-V": {"on_each_member's_sign": {"agree": 3, "disagree": 0}, "on_each_pair's_order": {"agree": 3, "disagree": 0}, "mean_difference": 0.187, "mean_absolute_difference_as_percent_of_the_mean_size": 6.8, "mean_absolute_difference_in_changes_between_members_as_percent_of_their_mean_size": 10.3}, "CCSD(T) against ωB97M-V": {"on_each_member's_sign": {"agree": 3, "disagree": 0}, "on_each_pair's_order": {"agree": 3, "disagree": 0}, "mean_difference": 0.0733, "mean_absolute_difference_as_percent_of_the_mean_size": 2.7, "mean_absolute_difference_in_changes_between_members_as_percent_of_their_mean_size": 11.5}}}, {"quantity": "the threshold at 0 K of dissociative ionisation, in eV", "methods_and_checks": ["A threshold is the least energy that an electron has to bring for the parts at rest, with no barrier or resonance calculated, and a negative one means that the step gives out energy. Single points in PySCF, in a triple-zeta basis with diffuse functions (quadruple zeta for CCSD(T)), on ωB97X-D3(BJ) structures, with a shared spin–orbit shift and, unless the value is vertical, zero-point energy. A member may never have been made. Each ion has the lowest form that any start reached. Other isomers weren't searched for, and may lie lower. The check that follows covers only the members that are marked as within it. On 16 measured thresholds of dissociative ionisation (of halomethanes, three hydrides and three carbonyls), ωB97M-V is off by a mean of 0.25 eV (2.1%), which passes the limit of 3% that was set beforehand, as do its trends."], "members": [{"member": "e⁻ + SiH3(NCO) → SiH2(NCO)⁺ + H + 2 e⁻", "ωB97M-V": 11.37, "PBE0-D3(BJ)": 11.38, "r²SCAN-D4": 11.44, "B2GP-PLYP-D3(BJ)": 11.35, "CCSD(T)": 11.49}, {"member": "e⁻ + GeH3(NCO) → GeH2(NCO)⁺ + H + 2 e⁻", "ωB97M-V": 11.25, "PBE0-D3(BJ)": 11.21, "r²SCAN-D4": 11.29, "B2GP-PLYP-D3(BJ)": 11.21, "CCSD(T)": 11.35}, {"member": "e⁻ + SnH3(NCO) → SnH2(NCO)⁺ + H + 2 e⁻", "ωB97M-V": 10.91, "PBE0-D3(BJ)": 10.81, "r²SCAN-D4": 10.88, "B2GP-PLYP-D3(BJ)": 10.83, "CCSD(T)": 10.96}], "agreement": {"margin": 0.05, "all methods": {"on_each_member's_sign": {"agree": 3, "disagree": 0}, "on_each_pair's_order": {"agree": 3, "disagree": 0}}, "PBE0-D3(BJ) against ωB97M-V": {"on_each_member's_sign": {"agree": 3, "disagree": 0}, "on_each_pair's_order": {"agree": 3, "disagree": 0}, "mean_difference": -0.0433, "mean_absolute_difference_as_percent_of_the_mean_size": 0.4, "mean_absolute_difference_in_changes_between_members_as_percent_of_their_mean_size": 23.9}, "r²SCAN-D4 against ωB97M-V": {"on_each_member's_sign": {"agree": 3, "disagree": 0}, "on_each_pair's_order": {"agree": 3, "disagree": 0}, "mean_difference": 0.0267, "mean_absolute_difference_as_percent_of_the_mean_size": 0.4, "mean_absolute_difference_in_changes_between_members_as_percent_of_their_mean_size": 21.7}, "B2GP-PLYP-D3(BJ) against ωB97M-V": {"on_each_member's_sign": {"agree": 3, "disagree": 0}, "on_each_pair's_order": {"agree": 3, "disagree": 0}, "mean_difference": -0.0467, "mean_absolute_difference_as_percent_of_the_mean_size": 0.4, "mean_absolute_difference_in_changes_between_members_as_percent_of_their_mean_size": 13.0}, "CCSD(T) against ωB97M-V": {"on_each_member's_sign": {"agree": 3, "disagree": 0}, "on_each_pair's_order": {"agree": 3, "disagree": 0}, "mean_difference": 0.09, "mean_absolute_difference_as_percent_of_the_mean_size": 0.8, "mean_absolute_difference_in_changes_between_members_as_percent_of_their_mean_size": 15.2}}}, {"quantity": "the threshold at 0 K of dissociative attachment, with the electron on what remains, in eV", "methods_and_checks": ["A threshold is the least energy that an electron has to bring for the parts at rest, with no barrier or resonance calculated, and a negative one means that the step gives out energy. Single points in PySCF, in a triple-zeta basis with diffuse functions (quadruple zeta for CCSD(T)), on ωB97X-D3(BJ) structures, with a shared spin–orbit shift and, unless the value is vertical, zero-point energy. A member may never have been made. Each ion has the lowest form that any start reached. Other isomers weren't searched for, and may lie lower. Thresholds of attachment aren't checked against measurements."], "members": [{"member": "e⁻ + SiH3(NCO) → SiH2(NCO)⁻ + H", "ωB97M-V": 1.98, "PBE0-D3(BJ)": 1.92, "r²SCAN-D4": 2.0, "B2GP-PLYP-D3(BJ)": 2.05, "CCSD(T)": 2.0}, {"member": "e⁻ + GeH3(NCO) → GeH2(NCO)⁻ + H", "ωB97M-V": 1.07, "PBE0-D3(BJ)": 1.06, "r²SCAN-D4": 1.09, "B2GP-PLYP-D3(BJ)": 1.12, "CCSD(T)": 1.13}, {"member": "e⁻ + SnH3(NCO) → SnH2(NCO)⁻ + H", "ωB97M-V": 0.47, "PBE0-D3(BJ)": 0.42, "r²SCAN-D4": 0.43, "B2GP-PLYP-D3(BJ)": 0.4, "CCSD(T)": 0.44}], "agreement": {"margin": 0.05, "all methods": {"on_each_member's_sign": {"agree": 3, "disagree": 0}, "on_each_pair's_order": {"agree": 3, "disagree": 0}}, "PBE0-D3(BJ) against ωB97M-V": {"on_each_member's_sign": {"agree": 3, "disagree": 0}, "on_each_pair's_order": {"agree": 3, "disagree": 0}, "mean_difference": -0.04, "mean_absolute_difference_as_percent_of_the_mean_size": 3.4, "mean_absolute_difference_in_changes_between_members_as_percent_of_their_mean_size": 3.3}, "r²SCAN-D4 against ωB97M-V": {"on_each_member's_sign": {"agree": 3, "disagree": 0}, "on_each_pair's_order": {"agree": 3, "disagree": 0}, "mean_difference": 0.0, "mean_absolute_difference_as_percent_of_the_mean_size": 2.3, "mean_absolute_difference_in_changes_between_members_as_percent_of_their_mean_size": 4.0}, "B2GP-PLYP-D3(BJ) against ωB97M-V": {"on_each_member's_sign": {"agree": 3, "disagree": 0}, "on_each_pair's_order": {"agree": 3, "disagree": 0}, "mean_difference": 0.0167, "mean_absolute_difference_as_percent_of_the_mean_size": 5.4, "mean_absolute_difference_in_changes_between_members_as_percent_of_their_mean_size": 9.3}, "CCSD(T) against ωB97M-V": {"on_each_member's_sign": {"agree": 3, "disagree": 0}, "on_each_pair's_order": {"agree": 3, "disagree": 0}, "mean_difference": 0.0167, "mean_absolute_difference_as_percent_of_the_mean_size": 3.1, "mean_absolute_difference_in_changes_between_members_as_percent_of_their_mean_size": 6.0}}}]}